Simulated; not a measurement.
{"formula": "BiNi2Te3", "space_group": "R-3m", "property": "plasma frequency and Fermi velocity", "method": {"name": "r²SCAN+rVV10", "program": "The DFT code and BoltzTraP2 26.3.1", "known_error": "In our tests on 28 metals, its plasma frequencies missed the measured ones by 13% in the median and were mostly too high, most of all in the magnets Fe and FeSn, at 1.7 and 2.6 times the measured."}, "notes": ["BoltzTraP2 interpolated the bands from 85 irreducible k-points. The sums over the Fermi surface are at 300 K, without spin–orbit coupling. The plasma frequency is Drude's, unscreened. All electrons are taken to have one mean free path λ, which isn't calculated. Correlations that make electrons heavier are left out."], "structure": {"cell": {"a": 7.496, "c": 17.69}, "sites": [["Bi", "6c", 0, 0, 0.2439], ["Ni", "3a", 0, 0, 0], ["Ni", "9e", 0.5, 0, 0], ["Te", "18h", 0.1651, 0.8349, 0.5916]], "relaxed_in": "r²SCAN+rVV10", "starting_structure": "a calculated one from the Alexandria database"}, "values": {"plasma_frequency_eV": 4.23, "rms_fermi_velocity_1e5_m_per_s": 6.02, "resistivity_times_mean_free_path_1e-16_ohm_m2": 18.2, "lowest_plasma_frequency_eV": 3.06, "highest_plasma_frequency_eV": 4.71, "resistivity_times_mean_free_path_along_best_axis_1e-16_ohm_m2": 15.0, "resistivity_times_mean_free_path_along_worst_axis_1e-16_ohm_m2": 31.8}, "ground_state": {"method": "r²SCAN+rVV10", "program": "dft", "energy_above_hull_meV_per_atom": 49, "magnetic_order": "none"}, "notes_on_the_results": {"notes": ["The plasma frequency is 4.71 eV in the ab plane and 3.06 along c, with a root mean square of 4.23. On their own k-mesh, these sums have 0.45 states per eV and atom at the Fermi level.", "The resistivity times λ is 15.0 × 10⁻¹⁶ Ω m² in the ab plane and 31.8 along c, with a harmonic mean of 18.2.", "The remaining notes are on the crystal's structure and ground state.", "The crystal lies 49 meV per atom above another structure of this formula, one built by analogy with a form of Ni₂Te₃Se, in space group C2/m."]}, "run_times": {"this_property": ["r²SCAN+rVV10 single point with band energies, 3 runs (12 atoms, 196 k-points): from 8 s (bands at 85 k-points) to 47 s (bands at 320 k-points) on 16 vCPUs, summing to 68 s.", "BoltzTraP2, band interpolation and Boltzmann transport, 2 runs (12 atoms, 6 bands): 8 s (44 irreducible k-points) and 9 s (85 irreducible k-points) on 4 vCPUs (AMD EPYC).", "Together these used 19 vCPU-minutes."]}}